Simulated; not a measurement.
{"formula": "CdSnP2", "space_group": "I-42d", "property": "the gap and the moments in a hybrid functional", "method": {"name": "a hybrid functional, starting from the crystal as relaxed in r²SCAN+rVV10", "program": "dft", "settings": {"hybrid": "r2SCAN0"}, "run_in": "r²SCAN0", "as_run": ["The DFT code calculated the crystal as relaxed in r²SCAN+rVV10, with no atom moved, in r²SCAN0, which has 25% exact exchange at every range, with the rest of exchange and correlation from r²SCAN."], "in_general": "Bands and any moments are made self-consistent in the hybrid from the ground state's magnetic order, with atoms held and without spin–orbit coupling. The less a crystal screens, the more exact exchange it needs. In our tests against 125 nonmagnetic solids' measured gaps, HSE06 was mostly nearer where PBE0 gave under 5 eV, which averaged 0.5 too wide. PBE0 was nearer above. Beyond 6.5 eV both fell short. The DFT code gives the levels and the moments, and our own scripts find the band edges among them."}, "notes": ["The DFT code calculated the crystal as relaxed in r²SCAN+rVV10, with no atom moved, in r²SCAN0, which has 25% exact exchange at every range, with the rest of exchange and correlation from r²SCAN."], "structure": {"cell": {"a": 5.911, "c": 11.551}, "sites": [["Cd", "4a", 0, 0, 0], ["Sn", "4b", 0, 0, 0.5], ["P", "8d", 0.2571, 0.25, 0.125]], "relaxed_in": "r²SCAN+rVV10", "starting_structure": "a calculated one from the Materials Project"}, "values": {"band_gap_by_r²SCAN0_in_eV": 2.03}, "notes_on_the_results": {"notes": ["Band gap (r²SCAN0): 2.03 eV, direct, at Γ. r²SCAN+rVV10's own gap is 0.81 eV, and direct."]}, "run_times": {"this_calculation": ["r²SCAN0 single point (8 atoms, 75 k-points): 18 s on 16 vCPUs (AMD EPYC)."]}}